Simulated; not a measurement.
{"property": "capture of carriers at a defect's level", "host": "silicon", "formula": "Si", "space_group": "Fd-3m", "defect": "Au on a site of Si next to an interstitial Na", "symbol": "Au_Si–Na_i", "level": "(+1/0)", "series": ["Capture at the levels of Au_Si–Na_i in silicon", "Capture at the (+1/0) level of Au_Si in silicon, alone and with a neighbouring defect", "Capture at the (+1/0) level of Na_i in silicon, alone and with a neighbouring defect"], "method": "Every value is calculated by DFT, and not measured, in our plane-wave PAW DFT code. Each is under its method's name: the screened hybrid HSE06; DD-r²SCAN, which is r²SCAN with a share of 1/ε∞ = 0.089 of unscreened exact exchange; the middle-range hybrid HISS; or plain r²SCAN, whose gap is too narrow. The cell has 216 sites, on r²SCAN's lattice, with a shifted 2×2×2 k-mesh and smooth cutoffs centred on 330 eV (HSE06 and HISS) and 420 eV (DD-r²SCAN and r²SCAN). Each charge's start came from a search of many sites, shapes and spins in r²SCAN and HSE06, on an earlier build. HSE06 relaxed those starts. To find two states that a downhill path joins, one charge's structure is then given the other charge and relaxed. Each method relaxed both states at those spins, and followed each along the line through the minima, with closed shells kept unpolarised. Lower electronic states were searched for at both minima's structures, and not at the other points. The points take a looser SCF tolerance than the default, which moved a test's energy by under 0.2 meV. Where the carrier leaves its orbital on the defect, the difference of the two curves is extended as a straight line. Levels have Kumagai and Oba's correction (Phys. Rev. B 89, 195205), and count from that method's own band edges. Cross-sections follow Alkauskas, Yan and Van de Walle (Phys. Rev. B 90, 075202), on each method's anharmonic curves. All take HSE06's electron–phonon coupling with the bands within 26 meV of the edge, uncorrected for the cell's charge, and a point charge's Sommerfeld factor at HSE06's harmonic mean mass. That analysis is by our own code. There is no spin–orbit coupling, dispersion term, vibrational entropy or narrowing of the gap by vibrations.", "lab_check": {"result": "This kind missed most of the marks that were set before it was compared with measurements. Only its levels passed. The figures are HSE06's, mostly for Si, Ge and GaN, and no gate oxide or silicon nitride was checked.", "levels": "Passed in HSE06 and DD-r²SCAN, and missed in the other two. 55 of 57 were found, and missed by 0.13 eV on average (10% of the gap), and by up to 0.67. DD-r²SCAN's missed by 0.13, HISS's by 0.18 and r²SCAN's by 0.28. Differences within a host missed by 0.14 eV, which is 90% of their mean size, though those over 0.2 eV had the right sign in 93% of pairs. The only three in oxides (Ga₂O₃ and ZnO) were all about 0.4 eV too shallow (34 to 71% of their depth). HSE06's gaps of GaN and AlN are 8% too narrow, and the other hybrids' 5 to 16% too wide. Oxides' gaps may be further off.", "relaxation_energies": "Missed. 20 were too large by 0.17 eV on average (53% of the measured mean), as an offset and not a factor, and the other hybrids' were larger still. In GaN about 0.07 eV of that comes from how the measured ones are defined. Changes within a host were good to 28%, and those over 0.1 eV had the right sign in 96% of pairs. Ten phonon energies were 37% too low, largely as they leave out the ions beyond the cell.", "light": "Missed. All 16 energies were too low, by 0.45 eV on average (17%; DD-r²SCAN's missed by 12% and HISS's by 11%) and by up to 1.3 in ZnO, though changes over 0.2 eV within a host all had the right sign. Ten widths in GaN were within 11% on average, but their order was unreliable.", "cross_sections": "Missed badly. 30 of 44 got a value. The 16 that release under three times their relaxation energy were off by a median factor of 10, and by up to 10⁵. The other 14 were off by a median factor of about 6,000, and by up to 10¹⁰ or more, nearly all too low, as were all 7 at attractive centres.", "barriers": "Missed. The cross-sections' own had a value for only 11, which missed by 0.02 eV on average, or as much as their size. Of the 16 classical barriers on the curves, 8 were under 0.1 eV, and the rest were 0.12 to 2.3 eV. So a high barrier or a small cross-section here doesn't show that the real capture is slow."}, "known_error": "A random sample, of 69 levels of 25 defects, was repeated in HSE06 in a cell about twice as large, at one k-point. In gaps over 2 eV the levels moved by 0.3% of the gap on average, the relaxation energies by 1.5% of their mean and the barriers by 5% of theirs. In narrower gaps those were 1.3%, 7% and 27%, the last mostly in a few cases. Cross-sections typically moved under twofold, but at worst by over 10⁵ (in Ge). By the later, fuller set of those repeats, about one in nine distances between the minima, and one in seven Huang–Rhys factors, moved by 10% or more. Searching 26 crossings in all coordinates changed their barriers by about 20% of their mean, and lowered 5 by over 0.1 eV. In a small cell, VASP's HSE06 repeated 172 sums of the two relaxation energies to 0.3% of their mean in the wider gaps, and to 0.5% in the narrower. In one more it ended in another electronic state, and was 55% higher. A barrier that rests on an extended curve is rough. Searching 61 defects again, with three times the random moves, found a lower state at 7 of their 183 stable charges (4%).", "definitions": "Q is the mass-weighted distance along the straight line from the higher charge's minimum (x = 0) to the lower's (x = 1). A charge's relaxation energy is its energy at the other's structure above its own minimum. Its phonon energy is from the cell's curvature along Q about that minimum, and its Huang–Rhys factor counts the phonons in its relaxation. A barrier on the curves is the least classical energy at which the two states meet, with the carrier at its band's edge. Tunnelling or a crossing off the line can make a real activation energy far lower, and a repulsive centre's field adds to it. Marcus's is (released − λ)²/4λ, for the mean relaxation energy λ, where the two are within twofold. A capture is inverted if it releases more than the final charge's relaxation energy. Light's energies are vertical ones, between the level and that band's edge. They're given where they lie in the gap and both charges keep the carrier on the defect, and don't show that it glows. A width is at half height, for a Gaussian. It takes one vibration along the line for all those in the cell, and so is narrower than they would give wherever soft and stiff ones both take part. A cross-section is for direct capture by many phonons alone, into one final structure, and is the coefficient over √(3kT/m), with the density-of-states mass. It leaves out capture through excited or hydrogen-like states, other vibrations, Auger capture and light, so a real one can be far larger. The carrier is taken to be in its band, though many oxides trap holes by themselves. A host's atom between the sites, with an empty site beside it, has sometimes just swung aside by about 1 Å, with its bonds whole. A small v is a vacancy.", "notes_with_values_in_HSE06_unless_they_name_another_method": ["Some of these results are doubtful; see the notes after them."], "band_gap_eV": {"HSE06": 1.14, "DD-r²SCAN": 1.15, "HISS": 1.42, "r²SCAN": 0.77}, "level_above_valence_band_eV": {"HSE06": 0.28, "DD-r²SCAN": 0.3, "HISS": 0.41, "r²SCAN": 0.15}, "distance_between_the_minima_u½Å": {"HSE06": 1.64, "DD-r²SCAN": 1.58, "HISS": 1.65, "r²SCAN": 1.53}, "longest_move_of_an_atom_Å": {"HSE06": 0.1, "DD-r²SCAN": 0.1, "HISS": 0.11, "r²SCAN": 0.1}, "states": [{"charge": 1, "net_spin_μB": 1, "structure_in_HSE06": "One Au lies on a 4-fold site of Si, with 4 Si at 2.43 to 2.48 Å and 1 Na at 2.67 Å. One Na lies between the sites, with 9 Si at 2.52 to 2.85 Å and 1 Au at 2.67 Å. Those two atoms are 2.67 Å apart.", "relaxation_is_a_rough_one_from_an_extended_curve_in": "r²SCAN", "relaxation_energy_eV": {"HSE06": 0.12, "DD-r²SCAN": 0.12, "HISS": 0.14, "r²SCAN": 0.1}, "phonon_energy_meV": {"HSE06": 20, "DD-r²SCAN": 20, "HISS": 21, "r²SCAN": 21}, "Huang_Rhys_factor": {"HSE06": 6.3, "DD-r²SCAN": 5.8, "HISS": 6.8, "r²SCAN": 4.8}}, {"charge": 0, "net_spin_μB": 0, "structure_in_HSE06": "One Au lies on a 4-fold site of Si, with 4 Si at 2.38 to 2.48 Å and 1 Na at 2.69 Å. One Na lies between the sites, with 9 Si at 2.53 to 2.88 Å and 1 Au at 2.69 Å. Those two atoms are 2.69 Å apart.", "relaxation_energy_eV": {"HSE06": 0.12, "DD-r²SCAN": 0.12, "HISS": 0.14, "r²SCAN": 0.1}, "phonon_energy_meV": {"HSE06": 20, "DD-r²SCAN": 20, "HISS": 21, "r²SCAN": 19}, "Huang_Rhys_factor": {"HSE06": 6.3, "DD-r²SCAN": 5.8, "HISS": 6.7, "r²SCAN": 5.2}}], "electron_capture": {"reaction": "Au_Si–Na_i(+1) + e⁻ → Au_Si–Na_i(0)", "centre": "attractive", "energy_released_eV": {"HSE06": 0.86, "DD-r²SCAN": 0.85, "HISS": 1.01, "r²SCAN": 0.62}, "barrier_rests_on_an_extended_curve_in": "HISS", "barrier_on_the_curves_eV": {"HSE06": "not found, as too few points count", "DD-r²SCAN": "not found, as too few points count", "HISS": 1.11, "r²SCAN": "not found, as the level stops moving"}, "Marcus's_barrier_eV": {"HSE06": 1.1, "DD-r²SCAN": 1.17, "HISS": 1.32, "r²SCAN": 0.69}, "emitted_light_eV": {"HSE06": 0.74, "DD-r²SCAN": 0.74, "HISS": 0.87, "r²SCAN": 0.52}, "its_width_at_0_K_eV": {"HSE06": 0.11, "DD-r²SCAN": 0.11, "HISS": 0.13, "r²SCAN": 0.1}, "absorbed_light_that_frees_the_carrier_eV": {"HSE06": 0.98, "DD-r²SCAN": 0.97, "HISS": 1.15}, "doubts_on_the_cross_section": "The coupling along the line is very weak, as it is where symmetry forbids it, so other vibrations, or a band just past the edge, may carry the capture. An attractive centre often captures much faster through its hydrogen-like states.", "direct_multiphonon_cross_section_at_300_K_cm²": {"HISS": "under 1e-24"}, "in_HSE06": {"coupling_eV_per_u½Å": 0.001, "coupling_taken_at": "Au_Si–Na_i(0)", "Sommerfeld_factor_at_300_K": 7.4}}, "hole_capture": {"reaction": "Au_Si–Na_i(0) + h⁺ → Au_Si–Na_i(+1)", "centre": "neutral", "energy_released_eV": {"HSE06": 0.28, "DD-r²SCAN": 0.3, "HISS": 0.41, "r²SCAN": 0.15}, "barrier_rests_on_an_extended_curve_in": "HSE06, DD-r²SCAN, HISS and r²SCAN", "barrier_on_the_curves_eV": {"HSE06": 0.05, "DD-r²SCAN": 0.07, "HISS": 0.13, "r²SCAN": 0.01}, "Marcus's_barrier_eV": {"HSE06": 0.05, "DD-r²SCAN": 0.07, "HISS": 0.13, "r²SCAN": 0.01}, "emitted_light_eV": {"HSE06": 0.16, "DD-r²SCAN": 0.18, "HISS": 0.27}, "its_width_at_0_K_eV": {"HSE06": 0.11, "DD-r²SCAN": 0.11, "HISS": 0.13}, "absorbed_light_that_frees_the_carrier_eV": {"HSE06": 0.4, "DD-r²SCAN": 0.41, "HISS": 0.55, "r²SCAN": 0.25}, "direct_multiphonon_cross_section_at_300_K_cm²": {"HSE06": 9.2e-15, "DD-r²SCAN": 5e-15, "HISS": 1e-15, "r²SCAN": 2.6e-14}, "its_range_among_the_hybrids_in_decades": 1.0, "in_HSE06": {"coupling_eV_per_u½Å": 0.025, "coupling_taken_at": "Au_Si–Na_i(+1)", "Sommerfeld_factor_at_300_K": 1.0, "coefficient_at_300_K_cm³_per_s": 1.4e-07, "cross_section_cm²": {"150 K": 5.4e-15, "450 K": 1.1e-14}, "its_activation_energy_near_300_K_eV": 0.02}}, "agreement_between_methods": {"the_level_lies": {"in the gap's lower half": "HSE06, DD-r²SCAN, HISS and r²SCAN"}, "the_electron's_capture_is": {"inverted": "HSE06, DD-r²SCAN, HISS and r²SCAN"}, "the_hole's_capture_is": {"inverted": "HSE06, DD-r²SCAN, HISS and r²SCAN"}, "range_of_λ_among_the_hybrids_as_percent_of_its_mean": 21}, "atoms_in_HSE06": {"orbital_that_takes_the_carrier": "By Löwdin's projections at x = 0.5 and one k-point, which can make like atoms differ, it has 27% on Si1 (mostly p), 19% on Si2 (mostly p) and 9% on Au1 (mostly d), and 11% on the half of the atoms that is furthest from the defect.", "bonds_and_near_distances_that_change_most_Å_from_+1_to_0": ["Si1–Au1 2.427 → 2.378", "Si2–Au1 2.427 → 2.379", "Si2–Si13 2.326 → 2.295", "Si1–Si12 2.326 → 2.295", "Si11–Na1 2.848 → 2.878", "Si14–Si12 2.354 → 2.326"], "columns": "atom | place at x = 0, in Å from the defect's middle | move to x = 1, in Å | moments at x = 0 and 1, in μB", "nearest_atoms": ["Na1 | 0.00 1.34 0.00 | 0.00 -0.05 0.00 | 0.01 0.00", "Au1 | 0.00 -1.34 0.00 | 0.00 -0.06 0.00 | 0.18 0.00", "Si1 | 1.45 -2.63 1.45 | 0.03 0.10 0.02 | 0.15 0.00", "Si2 | -1.45 -2.63 -1.45 | -0.03 0.10 -0.03 | 0.15 0.00", "Si3 | 1.51 -0.09 -1.51 | -0.01 -0.03 0.01 | 0.02 0.00", "Si4 | -1.51 -0.09 1.51 | 0.01 -0.03 -0.01 | 0.02 0.00", "Si5 | -1.43 2.84 -1.43 | 0.00 -0.02 0.00 | 0.00 0.00", "Si6 | 1.43 2.84 1.43 | 0.00 -0.02 0.00 | 0.00 0.00", "Si7 | 2.77 1.41 -0.03 | -0.01 -0.02 -0.01 | 0.02 0.00", "Si8 | -2.78 1.41 0.03 | 0.00 -0.02 0.01 | 0.02 0.00", "Si9 | 0.03 1.41 -2.78 | 0.01 -0.02 0.01 | 0.02 0.00", "Si10 | -0.03 1.41 2.78 | -0.01 -0.02 -0.01 | 0.02 0.00", "Si11 | 0.00 4.19 0.00 | 0.00 -0.02 0.00 | 0.00 0.00", "Si12 | 2.77 -1.24 2.77 | 0.05 -0.01 0.05 | 0.04 0.00", "Si13 | -2.77 -1.24 -2.77 | -0.05 -0.01 -0.05 | 0.04 0.00", "Si14 | 4.11 -2.64 4.11 | 0.03 0.00 0.03 | 0.03 0.00"]}, "curves_in_HSE06": {"columns": "x | Q in u½Å | the cell's energy in eV above its own minimum, of Au_Si–Na_i(+1) | of Au_Si–Na_i(0). Brackets mark a point that the curve leaves out, as one charge's electrons are changing their state there or before it, and a dash one that wasn't obtained.", "points": ["-5.38 | -8.85 | (2.590) | –", "-4.73 | -7.78 | (1.975) | –", "-2.20 | -3.62 | (0.405) | (0.741)", "-1.06 | -1.75 | 0.140 | 0.511", "0.00 | 0.00 | 0.000 | 0.123", "0.25 | 0.41 | 0.008 | 0.070", "0.50 | 0.82 | 0.031 | 0.031", "0.75 | 1.23 | 0.070 | 0.008", "1.00 | 1.64 | 0.123 | 0.000", "2.06 | 3.38 | (0.345) | 0.143", "3.16 | 5.19 | – | 0.603", "4.29 | 7.04 | – | 1.399", "5.48 | 9.00 | – | 2.594"]}, "host_crystal": {"primitive_cell_Å": ["0.0000 2.7221 -2.7221", "-2.7221 -2.7221 0.0000", "0.0000 2.7221 2.7221"], "supercell_matrix": [[-3, -6, -3], [-3, 0, 3], [-3, 0, -3]], "nearest_image_Å": 16.3, "means_over_directions_in_HSE06": {"optical_permittivity": 11.22, "static_permittivity": 11.2}, "masses_of_one_band_and_valley_in_HSE06": {"electron": {"density_of_states": 0.32, "harmonic_mean": 0.26}, "hole": {"density_of_states": 0.57, "harmonic_mean": 0.22}}}, "notes_on_the_results": {"notes_with_values_in_HSE06_unless_they_name_another_method": ["In the search for starts Au_Si–Na_i(+1) had another spin within 0.1 eV, so its spin is undecided.", "In the search for starts Au_Si–Na_i(0) had another spin within 0.1 eV, so its spin is undecided.", "In r²SCAN the search's lowest Au_Si–Na_i(0) had a net spin of 2 μB, but that method's values here are at HSE06's spin.", "In r²SCAN the level stops moving along the line before it reaches the conduction band. An excited state, which an extended curve may follow, or other motions could still take it there, so this doesn't show that electrons are captured slowly."]}, "run_times": ["HSE06 relaxation and search for lower electronic states in our DFT code, 3 runs (217 atoms): 32 to 73 s each on one H100.", "HSE06 in our DFT code: both charges' relaxations, the points of both curves, and the searches for lower electronic states (217 atoms): 381 s on one H100.", "HSE06 relaxation of the perfect supercell, and band edges in the primitive cell, in our DFT code (216 atoms): 14 s on one H100.", "HSE06 electron–phonon couplings with the band edges in our DFT code (217 atoms): 281 s on one H100.", "DD-r²SCAN in our DFT code: both charges' relaxations, the points of both curves, and the searches for lower electronic states (217 atoms): 615 s on one H100.", "DD-r²SCAN relaxation of the perfect supercell, and band edges in the primitive cell, in our DFT code (216 atoms): 18 s on one H100.", "HISS in our DFT code: both charges' relaxations, the points of both curves, and the searches for lower electronic states (217 atoms): 419 s on one H100.", "HISS relaxation of the perfect supercell, and band edges in the primitive cell, in our DFT code (216 atoms): 37 s on one H200.", "r²SCAN in our DFT code: both charges' relaxations, the points of both curves, and the searches for lower electronic states (217 atoms): 4,367 s on 32 vCPUs (AMD EPYC 9755).", "r²SCAN relaxation of the perfect supercell, and band edges in the primitive cell, in our DFT code (216 atoms): 38 s on 32 vCPUs (AMD EPYC)."]}